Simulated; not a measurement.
{"formula": "InRuO4", "space_group": "P2/c", "property": "magnetocrystalline anisotropy and orbital moments", "method": {"name": "r²SCAN with spin–orbit coupling, in the projected form, by second variation", "program": "dft", "known_error": "On insulators with first-row d³ or high-spin d⁵ ions in our tests, it missed the measured anisotropy by up to 0.35 meV per magnetic atom. On eight of those in the DFT code, second variation missed by up to 0.13 meV, which was half of that crystal's measured value, and gave the wrong sign for one with a tiny anisotropy. r²SCAN has no unique form for spins that can tilt. On 60 random magnets with small cells, in the DFT code but with older PAW data and coarser k-meshes, the spin–orbit part in its multicollinear form, which we trust less, differed from the projected form's by a median of 21%, and had the other sign for 6. In the projected form, second variation came within 10% of self-consistent runs for 56 of the 58 of those that had both."}, "notes": ["These values belong to the calculated collinear order, which may well not be the real one, and another order would have others.", "With 4d and 5d ions we have set three insulators against measurements, whose sizes are uncertain by a factor of two or three. For SrRu₂O₆ and NaOsO₃ r²SCAN gave the measured easy axis, but a smaller size, by up to about five times, or fifteen with canting left out. For (NH₄)₂ReF₆, with rubidium standing in for its ammonium, it gave about twice the size that a powder's susceptibility suggests, and the other sign.", "The anisotropy is for 0 K, and includes the dipolar energy. We haven't tested the orbital moments against measurements.", "An element's sites are numbered as they come in the structure.", "The remaining notes are on the crystal's structure and ground state.", "r²SCAN can choose the wrong magnetic order, or give one to a crystal that really has none."], "caution": "Some of these results are doubtful; see the notes after them.", "structure": {"cell": {"a": 4.688, "b": 5.74, "c": 5.197, "beta": 92.83}, "sites": [["In", "2e", 0, 0.1725, 0.25], ["Ru", "2f", 0.5, 0.6535, 0.25], ["O", "4g", 0.2465, 0.1241, 0.6017], ["O", "4g", 0.2838, 0.3986, 0.0581]], "relaxed_in": "r²SCAN", "starting_structure": "a calculated one from the Open Quantum Materials Database"}, "values": {"anisotropy_constant_MJ_per_m3": 0.12, "anisotropy_energy_meV_per_magnetic_atom": 0.052, "easy_axis": "[1 0 −0.46]", "hard_axis": "[0.61 0 1]", "direction_is_clear_of_the_known_error": false, "orbital_moments_μB": {"spins along [1 0 −0.46]": {"Ru": -0.015, "O1": 0.005, "O2": -0.003}, "spins along b": {"Ru": -0.019, "O1": 0.003, "O2": 0.005}}}, "ground_state": {"method": "r²SCAN", "program": "dft", "energy_above_hull_meV_per_atom": 0, "magnetic_order": "antiferromagnetic"}, "notes_on_the_results": {"notes": ["In the calculated order, spins are opposed in all of the Ru–Ru pairs at 3.14 Å. The real crystal's pattern can be another.", "Spin–orbit coupling is added to the collinear state by second variation. In r²SCAN the spin moments within atomic spheres are Ru ±1.40, O1 ±0.20, O2 ±0.06 μB. Without spin–orbit coupling, and on a rough k-mesh, the gap is about 0.9 eV.", "The easiest direction comes out as [1 0 −0.46]. Spins along b cost 0.052 meV per magnetic atom more, and along [0.61 0 1], the hardest, 0.840. The barrier between the first two is K = 0.118 MJ/m³, to within about 0.020 from the k-points and their smearing. In our tests on insulators semilocal functionals have missed by as much as this K, so which direction is easiest is in some doubt.", "In meV per magnetic atom, the energy along b less that along [1 0 −0.46] is made of +0.040 from spin–orbit coupling in second variation and +0.011 from the dipolar fields between the atoms (without a sample's shape). Half the change in each element's spin–orbit energy is In −0.011, Ru +0.017, O +0.014. That splits what two elements cause together equally between them, and would add up to the first part if second order were exact. Here the shares add up to +0.020, which is far from it, so they are at best a rough guide to which element causes the anisotropy.", "Orbital moments are means over a site's atoms, projected on orthogonalised (Löwdin) atomic orbitals, in second variation, and positive where parallel to the atom's spin.", "The dipolar part is summed over the spin density of the run without spin–orbit coupling. It leaves out each atom's field on itself, taking an atom to be all the points that lie nearest to it. With touching spheres as the atoms, it would be +0.012 meV per magnetic atom, in place of +0.011.", "In its projected form, r²SCAN sees the spin density only along the direction that is being tested, so a tilt of the spins away from that direction has no exchange field.", "The finest k-mesh has 864 points, with a smearing of 0.05 eV. The directions are compared by their free energies at that smearing. The PAW data and the cutoff, of 594 eV, are the defaults of the DFT code.", "The remaining notes are on the crystal's structure and ground state.", "Without a U, the gap in r²SCAN of a compound with moments on an open d shell can be several times too narrow.", "The ground state leaves out spin–orbit coupling, which is strong on Ru, and can change or remove the moments, and with them the order and any gap."]}, "run_times": {"this_property": ["r²SCAN single point (12 atoms, 108 k-points, spin-polarised): 31 s on 4 vCPUs (Intel Xeon).", "NumPy and SciPy, dipolar sum over the spin density: 7 s on 4 vCPUs (Intel Xeon).", "r²SCAN single point with force-theorem magnetic anisotropy, continued from the converged state (12 atoms, 108 k-points, 864-point k-mesh for the non-self-consistent bands, spin-polarised): 4.3 min on 4 vCPUs (Intel Xeon).", "Together these used 20 vCPU-minutes."]}}